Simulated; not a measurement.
{"material": "amorphous SiO₂/largely crystalline HfO₂ with an oxide layer of 75% B and 25% Ag", "family": "dipole layers between amorphous silica and largely crystalline hafnia", "design": {"dopant": "Ag", "codopant": "B", "share": 75}, "added_cations_1e14_per_cm2": {"Ag": 1.81, "B": 5.44}, "method": "Learned potentials made this structure. NEP89 quenched the two films, and PET-MAD relaxed them, and then, with every mass set to 25 u, melted the middle of the stack at 5000 K, held it at 3200 K for 4.5 ps, cooled it to 1400 K in 9 ps and then to 100 K, and relaxed it. r²SCAN at 500 eV (PAW, Γ point, dipole correction) then relaxed it for up to 12 steps, towards 0.12 eV/Å. Atoms tagged 0 stayed where the potentials put them, and those tagged 2 moved as one body. The undoped stacks' and crystalline oxides' values were calculated beforehand in the DFT code, with the same PAW files. A threshold shift is the vacuum step of a blank, which is the same stack with a layer of HfO₂, less this stack's.", "check_against_measurements": "This method missed its check: for six elements, differences between mean shifts were 0.32 V off, where 0.25 was allowed and predicting no change gives 0.44. That supports a large change's direction, and not its size. The other quantities are unchecked. No measured shift was compared for Ag. No measured shift was compared for B.", "limits": "There is no silicon channel, gate metal or fixed charge, and the layer was put at the interface by hand. The potentials have no explicit long-range electrostatics. PET-MAD's energies favour large dipoles more than r²SCAN's do, so it probably exaggerates differences between layers. The slab's free faces can set its gap. The melt's height is fixed by an assumed volume for each oxide, which the added thickness mostly repeats.", "note": "This is one small glass. Its step scatters from glass to glass by 0.6 to 1.2 V, depending on the layer, so only the mean of many is a prediction. A state's shares are as the DFT code divides it among the atoms, and another division would give other shares.", "zero_of_the_shifts": "The blank only adds HfO₂ to HfO₂, which should shift nothing, yet its vacuum step lies 0.26 ± 0.05 V from that of the stack with no layer, for an unknown cause. So the zero of these shifts is unsure by about that much, and those from the blank were mostly more negative than the measured ones.", "threshold_shift_of_all_cells_V": {"mean": -0.613, "standard_error": 0.095, "cells": 127, "mean_from_the_stack_with_no_layer": -0.352}, "r2SCAN": {"vacuum_step_hafnia_less_silica_eV": -1.001, "slab_gap_eV": 3.998, "highest_filled_state_shares": {"O": 0.42, "Si": 0.0, "Hf": 0.03, "B": 0.0, "Ag": 0.54}, "lowest_empty_state_shares": {"O": 0.46, "Si": 0.02, "Hf": 0.38, "B": 0.03, "Ag": 0.11}, "threshold_shift_V": -0.026, "largest_force_left_eV_per_angstrom": 0.073, "dopants": {"Ag": {"effective_coordination_number": 3.24, "oxygen_bond_angstrom": 2.389, "share_of_its_oxygens_on_Si": 0.57, "share_of_its_oxygens_on_Hf": 0.57}, "B": {"effective_coordination_number": 2.94, "oxygen_bond_angstrom": 1.374, "share_of_its_oxygens_on_Si": 0.24, "share_of_its_oxygens_on_Hf": 0.71}}, "Si_O_Si_bridges": 44, "oxygens_on_one_Si": 8, "O_O_bonds": 0}, "structure_from_the_learned_potentials": {"cell_angstrom": [10.5, 10.5, 29.0], "elements": "O Si O Si O O O O O O Si O Si O O O O Si O Si O O O Si O O Si O O O O Si Si Si O O Si O Si O O O O O O O Si Si Si O Si O Si Si O Si O O O O Si O Si Si O O O O O O Si O O Hf O O O O O O O Hf O O Hf O O Hf Hf Hf Hf O O O O O Hf O O O O O Hf O Hf Hf Hf O Hf O Hf Hf O O O Hf O Hf Hf O O O O Hf O O O O O O Hf O O Hf O O Hf O O Hf Hf O O O B B O B Ag O O O O O O O B O B Ag O B", "tags": "100011000101101101011011100110011111000111001110001001111000010000000100112112122211122211122211212112212121122112112112212212222112221121122211111111111111111111", "positions_angstrom": [[4.562, 1.62, 13.609], [8.499, 0.38, 6.65], [6.005, 5.307, 8.242], [9.253, 5.872, 7.185], [6.236, 1.821, 12.076], [6.871, 3.624, 10.189], [2.183, 1.842, 8.431], [8.112, 10.235, 8.093], [0.698, 2.908, 6.51], [6.152, 8.998, 9.566], [9.8, 2.844, 7.358], [9.251, 5.104, 10.37], [1.017, 1.869, 9.565], [5.594, 0.103, 7.624], [2.47, 5.456, 11.479], [8.285, 9.825, 12.076], [1.512, 9.627, 8.1], [5.96, 7.813, 10.666], [10.091, 1.973, 8.694], [8.869, 6.651, 10.062], [4.348, 4.253, 9.915], [7.318, 10.379, 5.638], [6.997, 1.072, 9.822], [4.068, 5.272, 11.173], [5.892, 8.55, 12.118], [7.854, 5.862, 6.353], [1.434, 7.113, 6.336], [0.098, 8.963, 13.208], [2.934, 8.953, 10.003], [1.994, 0.681, 6.07], [9.397, 4.352, 7.724], [1.521, 9.502, 13.796], [9.303, 8.551, 12.384], [1.578, 4.992, 12.798], [8.033, 7.838, 19.381], [4.172, 0.672, 11.336], [5.011, 2.874, 6.435], [5.503, 6.865, 6.135], [4.252, 7.87, 6.143], [7.303, 6.854, 10.512], [2.479, 9.638, 12.506], [1.524, 0.683, 10.567], [9.069, 6.907, 8.449], [4.816, 9.271, 5.427], [9.685, 7.676, 11.046], [4.742, 6.724, 10.699], [7.282, 2.214, 10.907], [2.5, 8.381, 8.491], [2.096, 2.129, 6.826], [8.59, 2.023, 6.628], [2.793, 10.247, 11.054], [5.71, 4.23, 5.854], [5.738, 3.947, 9.119], [9.925, 3.845, 11.168], [0.753, 3.187, 10.487], [7.088, 9.15, 13.047], [0.028, 4.571, 12.484], [1.685, 7.072, 7.955], [0.053, 6.23, 6.217], [9.991, 10.393, 6.344], [1.025, 9.971, 6.569], [4.756, 4.588, 12.477], [6.66, 10.376, 8.806], [6.28, 5.552, 6.641], [3.852, 8.416, 7.61], [5.303, 1.534, 5.553], [3.381, 3.003, 6.401], [5.571, 2.79, 7.98], [1.128, 8.597, 5.741], [8.454, 3.983, 16.55], [5.718, 0.02, 6.001], [2.946, 6.941, 5.65], [0.592, 1.606, 18.018], [6.301, 1.184, 15.444], [6.441, 9.21, 21.753], [6.749, 5.629, 17.775], [5.983, 3.038, 18.612], [6.439, 3.963, 21.754], [1.211, 0.01, 20.002], [8.192, 3.637, 23.565], [8.191, 8.888, 23.566], [4.689, 5.077, 22.048], [10.307, 2.694, 15.695], [1.515, 7.788, 19.111], [9.979, 0.769, 19.322], [9.94, 9.211, 21.75], [1.198, 1.195, 23.513], [8.19, 10.326, 22.04], [7.783, 3.93, 18.499], [2.872, 0.795, 19.159], [7.715, 5.96, 15.982], [9.943, 1.236, 21.559], [4.692, 1.195, 23.512], [2.938, 3.964, 21.755], [3.234, 2.654, 18.836], [2.784, 0.317, 17.249], [4.692, 10.325, 22.041], [4.715, 0.198, 19.803], [1.188, 3.635, 23.573], [8.071, 1.947, 15.374], [8.121, 7.852, 13.34], [6.44, 6.487, 21.563], [2.94, 7.741, 23.145], [1.153, 5.391, 19.925], [2.94, 2.488, 23.14], [4.147, 3.681, 17.479], [9.941, 2.49, 23.141], [1.196, 6.65, 16.132], [1.469, 1.624, 16.173], [1.186, 8.888, 23.567], [1.19, 5.075, 22.048], [6.222, 6.675, 19.459], [9.462, 6.595, 15.354], [2.943, 1.241, 21.553], [5.326, 2.901, 15.857], [10.372, 6.84, 19.451], [4.686, 3.635, 23.569], [3.007, 6.43, 19.37], [4.093, 3.6, 14.22], [9.944, 3.96, 21.754], [8.183, 1.198, 23.51], [3.29, 5.385, 17.755], [1.196, 6.447, 23.517], [1.189, 10.327, 22.04], [9.636, 9.373, 18.553], [2.945, 6.491, 21.56], [2.939, 9.215, 21.758], [9.94, 6.487, 21.563], [8.192, 6.447, 23.518], [4.267, 5.459, 15.072], [6.405, 1.123, 19.186], [6.439, 1.237, 21.554], [4.692, 8.884, 23.566], [6.441, 7.739, 23.145], [2.288, 3.728, 13.469], [8.387, 2.117, 19.104], [9.941, 7.743, 23.142], [4.646, 7.715, 18.95], [8.185, 5.194, 19.929], [6.438, 2.49, 23.138], [8.192, 5.077, 22.045], [4.691, 6.444, 23.522], [2.852, 3.033, 15.992], [7.949, 10.234, 19.847], [5.51, 5.96, 15.04], [10.365, 6.48, 16.367], [6.581, 5.078, 14.591], [1.621, 7.045, 14.877], [7.061, 5.382, 12.416], [1.377, 0.341, 14.654], [6.325, 0.523, 17.311], [6.554, 10.06, 14.234], [1.504, 6.279, 13.773], [9.831, 6.222, 17.619], [4.788, 5.332, 19.981], [8.78, 2.669, 11.428], [4.94, 1.327, 12.317], [6.037, 7.084, 15.606], [8.481, 9.088, 19.197], [3.546, 8.677, 17.121], [2.113, 8.331, 14.789], [8.997, 2.846, 15.829]]}, "structure_after_r2SCAN": {"cell_angstrom": [10.5, 10.5, 29.0], "elements": "O Si O Si O O O O O O Si O Si O O O O Si O Si O O O Si O O Si O O O O Si Si Si O O Si O Si O O O O O O O Si Si Si O Si O Si Si O Si O O O O Si O Si Si O O O O O O Si O O Hf O O O O O O O Hf O O Hf O O Hf Hf Hf Hf O O O O O Hf O O O O O Hf O Hf Hf Hf O Hf O Hf Hf O O O Hf O Hf Hf O O O O Hf O O O O O O Hf O O Hf O O Hf O O Hf Hf O O O B B O B Ag O O O O O O O B O B Ag O B", "tags": "100011000101101101011011100110011111000111001110001001111000010000000100112112122211122211122211212112212121122112112112212212222112221121122211111111111111111111", "positions_angstrom": [[4.532, 1.638, 13.584], [8.499, 0.38, 6.65], [6.005, 5.307, 8.242], [9.253, 5.872, 7.185], [6.218, 1.814, 12.074], [6.854, 3.615, 10.201], [2.183, 1.842, 8.431], [8.112, 10.235, 8.093], [0.698, 2.908, 6.51], [6.154, 8.975, 9.515], [9.8, 2.844, 7.358], [9.221, 5.067, 10.343], [1.017, 1.856, 9.563], [5.594, 0.103, 7.624], [2.415, 5.417, 11.324], [8.2, 9.77, 11.979], [1.512, 9.627, 8.1], [5.918, 7.751, 10.562], [10.091, 1.973, 8.694], [8.84, 6.614, 10.044], [4.313, 4.206, 9.846], [7.318, 10.379, 5.638], [6.974, 1.066, 9.826], [4.016, 5.257, 11.068], [5.826, 8.431, 12.029], [7.854, 5.862, 6.353], [1.434, 7.113, 6.336], [0.039, 8.963, 13.14], [2.954, 8.947, 9.98], [1.994, 0.681, 6.07], [9.397, 4.352, 7.724], [1.482, 9.472, 13.702], [9.244, 8.529, 12.337], [1.578, 5.0, 12.69], [7.888, 7.522, 18.903], [4.159, 0.663, 11.326], [5.011, 2.874, 6.435], [5.503, 6.865, 6.135], [4.252, 7.87, 6.143], [7.263, 6.795, 10.44], [2.478, 9.539, 12.44], [1.521, 0.664, 10.557], [9.069, 6.907, 8.449], [4.816, 9.271, 5.427], [9.644, 7.639, 11.021], [4.68, 6.691, 10.532], [7.271, 2.203, 10.912], [2.5, 8.381, 8.491], [2.096, 2.129, 6.826], [8.59, 2.023, 6.628], [2.793, 10.228, 11.033], [5.71, 4.23, 5.854], [5.738, 3.947, 9.119], [9.911, 3.826, 11.154], [0.742, 3.168, 10.481], [7.003, 9.077, 12.938], [0.019, 4.571, 12.445], [1.685, 7.072, 7.955], [0.053, 6.23, 6.217], [9.991, 10.393, 6.344], [1.025, 9.971, 6.569], [4.712, 4.618, 12.378], [6.66, 10.376, 8.806], [6.28, 5.552, 6.641], [3.852, 8.416, 7.61], [5.303, 1.534, 5.553], [3.381, 3.003, 6.401], [5.571, 2.79, 7.98], [1.128, 8.597, 5.741], [8.31, 3.736, 16.272], [5.718, 0.02, 6.001], [2.946, 6.941, 5.65], [0.586, 1.396, 17.798], [6.118, 1.136, 15.206], [6.272, 8.812, 21.374], [6.507, 5.253, 17.498], [5.843, 2.7, 18.514], [6.27, 3.565, 21.375], [1.045, -0.362, 19.621], [8.023, 3.239, 23.186], [8.022, 8.49, 23.187], [4.52, 4.679, 21.669], [10.204, 2.508, 15.474], [1.137, 7.44, 18.86], [9.847, 0.449, 18.919], [9.771, 8.813, 21.371], [1.029, 0.797, 23.134], [8.021, 9.928, 21.661], [7.604, 3.563, 18.177], [2.677, 0.606, 18.852], [7.695, 5.758, 15.799], [9.774, 0.838, 21.18], [4.523, 0.797, 23.133], [2.768, 3.566, 21.376], [3.072, 2.482, 18.653], [2.794, 0.235, 16.92], [4.523, 9.927, 21.662], [4.517, -0.118, 19.446], [1.019, 3.237, 23.194], [7.956, 1.753, 15.055], [8.068, 7.831, 13.296], [6.272, 6.089, 21.184], [2.771, 7.343, 22.766], [0.976, 4.978, 19.54], [2.771, 2.09, 22.761], [4.1, 3.611, 17.489], [9.772, 2.092, 22.762], [1.036, 6.54, 15.894], [1.469, 1.614, 15.958], [1.017, 8.49, 23.188], [1.021, 4.678, 21.668], [6.036, 6.384, 19.114], [9.411, 6.122, 14.872], [2.774, 0.843, 21.174], [5.299, 2.906, 15.825], [10.099, 6.317, 19.107], [4.517, 3.237, 23.19], [2.759, 6.275, 19.04], [4.099, 3.706, 14.204], [9.774, 3.562, 21.375], [8.014, 0.8, 23.131], [3.05, 5.252, 17.458], [1.028, 6.05, 23.138], [1.02, 9.929, 21.66], [9.349, 9.21, 17.958], [2.776, 6.093, 21.181], [2.77, 8.817, 21.379], [9.771, 6.089, 21.184], [8.023, 6.049, 23.139], [4.17, 5.627, 14.926], [6.242, 0.765, 18.894], [6.27, 0.84, 21.175], [4.523, 8.487, 23.187], [6.272, 7.341, 22.766], [2.302, 3.769, 13.4], [8.259, 1.77, 18.732], [9.772, 7.345, 22.763], [4.476, 7.474, 18.722], [8.147, 4.856, 19.544], [6.269, 2.092, 22.759], [8.023, 4.679, 21.666], [4.522, 6.046, 23.143], [2.846, 3.028, 15.857], [7.78, 9.862, 19.498], [5.453, 6.0, 14.927], [10.232, 6.194, 15.949], [6.404, 4.995, 14.45], [1.578, 7.032, 14.726], [7.032, 5.296, 12.315], [1.367, 0.376, 14.431], [6.116, 0.295, 16.992], [6.378, 9.986, 14.064], [1.571, 6.357, 13.562], [9.555, 5.985, 17.16], [4.604, 4.965, 19.542], [8.772, 2.646, 11.419], [4.916, 1.327, 12.295], [6.107, 7.045, 15.518], [8.31, 8.8, 18.714], [3.872, 8.728, 16.823], [2.026, 8.336, 14.75], [8.884, 2.627, 15.547]]}, "run_times": ["melt and quench of 2 cells with the learned potential PET-MAD, 64 runs (162 atoms): 2,825 to 5,617 s each on 4 vCPUs (AMD EPYC, Intel Xeon).", "r²SCAN relaxation, 127 runs (162 atoms): 125 to 1,172 s each on 16 vCPUs (AMD EPYC, Intel Xeon).", "HSE06 single point, 4 runs (162 atoms): 470 to 717 s each on 16 vCPUs (AMD EPYC, Intel Xeon)."]}